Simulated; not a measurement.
{"title": "Dissociative adsorption, on bare cubic TaN(100), distorted: BCl₃ dissociates at its bond to Cl", "sort": "dissociative adsorption", "process": "Steps of this sort occur in chemical vapour and atomic layer deposition. These molecules and this surface are one of many combinations that were calculated for comparison, and need not be a working process.", "equation": "BCl₃ → BCl₂* + Cl*", "notation": "A star marks what is bound to the surface.", "surface": "bare cubic TaN(100), distorted", "molecules": ["BCl₃, boron trichloride"], "series": [{"series": "on several surfaces: BCl₃ dissociates at its bond to Cl", "what_changes": "the surface", "here": "bare cubic TaN(100), distorted"}, {"series": "on bare cubic TaN(100), distorted: MCl₃ dissociates at its bond to Cl", "what_changes": "the central atom M", "here": "B"}, {"series": "on bare cubic TaN(100), distorted: BL₃ dissociates at its bond to L", "what_changes": "the ligand L", "here": "Cl"}], "method": {"slab": "The slab was cut from the bulk crystal, with 3 atomic layers. The lowest is held at the bulk's places. The best arrangements from annealing with the learned potential PET-MAD-S were at most 0.01 eV lower in DFT. The cell has r²SCAN+rVV10's own lattice constants. Real cubic TaN has vacancies. This perfect, thin slab distorts, which lifts one top N in four and lowers the energy by about 0.17 eV for each top Ta. That pattern is this cell's, not a measured one, and an adsorbate can change it. For this record DFT relaxed all but the 32 held atoms of the slab's 96 (Ta₄₈N₄₈), in a periodic cell of 12.41 by 12.41 Å at 90° (1.54 nm²) that is 22.5 Å high.", "dft": "Plane-wave PAW DFT in our DFT code, with a cutoff of 510 eV (around which the plane waves fade out), a 3×3 mesh of k-points centred on Γ, Gaussian smearing of 0.2 eV and a dipole correction. Each gas is one molecule in a box, at the same cutoff. Structures were converged on r²SCAN+rVV10's own forces, to 0.03 eV/Å unless a doubt says otherwise, by our optimiser, in which a learned potential only chooses the next point. Each energy is then a single point with a search for lower electronic states, magnetic ones included. The values in rev-vdW-DF2 and RPBE are such single points on r²SCAN+rVV10's structures, and not those methods' own minima or saddles. RPBE has no dispersion term, so can put a state that dispersion binds, as it does a large adsorbed molecule, far too high.", "search": "Paths were searched with the potential PET-MAD (PET-MAD-S 1.6, learned from r²SCAN without spin), with D3(BJ) added. From 16 choices of reacting atoms it relaxed 206 poses with the bonds half made, tried to climb from 32 of them to saddles, and drove the bonds from 20 other starts, and found 48 paths, repeats included. The choices were of these sorts: with the molecule's B brought to an N atom bonded to five Ta, and its Cl to a Ta atom bonded to five N; over one Ta atom; with the molecule's B brought to a Ta atom bonded to five N, and its Cl to a Ta atom bonded to five N. A second learned potential made 158 further searches for saddles and relaxed 200 poses of the adsorbed gas. 8 of the lowest paths were then tried in DFT. The record gives one that runs downhill from the gas if there is one, and otherwise the lowest, preferring those without side reactions. Each saddle has a negative curvature in DFT, and was followed down on both sides. A lower path, or another reaction altogether, may exist. Any barrier between the gas and the path's start wasn't searched for in DFT.", "zero_point_terms": "They are harmonic, from the vibrations of 14 atoms at and around the reacting bonds, with all the others held. Each is for r²SCAN+rVV10's own states, and needn't suit a method whose value is between others.", "warnings": "The optimiser's points go through the program's interface for dynamics, which can warn of a trajectory's energy whenever the search jumps to an unrelated structure. A real change of electronic state at a given structure shows against its single point, and is then listed as a doubt."}, "known_errors": ["This sort of step missed our check against measurements. Against 10 barriers from the gas to the dissociation of H₂, CH₄ and NH₃ on elemental metals, derived from experiments, r²SCAN+rVV10 was off by 0.34 eV on average (55% of their mean size), and too low in 9. Of 24 differences over 0.3 eV between those cases, r²SCAN+rVV10 had the right sign in 24, and was off by 0.26 eV (35%) on average. Most of the references are for a rigid face, where ours relaxes. That of H₂ on Ru is on the way in from the gas, where ours is a later saddle. No precursor was checked.", "In 97 random steps of this kind, searched with one potential, a second search with twice the tries found a path more than 0.1 eV lower, or one with no barrier, in 16, where barriers averaged 0.9 eV. Three slower ones hadn't ended, and neither search can find a mechanism that wasn't among its routes.", "On our structures, mostly of non-metals, VASP's single points repeated 133 of r²SCAN+rVV10's barriers to 0.008 eV on average (1% of their mean size), and 159 reaction energies to 0.012 eV (1%). A finer k-mesh moved such values by under 0.01 eV on average (under 1%), and by 0.17 eV at most.", "This face's energies depend on the slab's thickness. Molecules and reactions weren't tested so. ", "Energies are electronic ones, extrapolated to no smearing, with no zero-point, thermal or entropy terms and no spin–orbit coupling. They hold for this slab and coverage, and the slab's size wasn't varied for this case."], "doubts": ["Some of these results are doubtful; see the notes after them."], "reacting_bonds": {"site_and_mechanism": "with the molecule's B brought to an N atom bonded to five Ta, and its Cl to a Ta atom bonded to five N", "bonds_to_break": ["B97–Cl99"], "pairs_that_the_search_drew_together": ["B97–N90", "Cl99–Ta75"]}, "outcome": "One saddle was found on the path.", "values": [{"quantity": "barrier", "definition": "The energy of the saddle less that of the path's start.", "eV": {"r²SCAN+rVV10": 0.15, "rev-vdW-DF2": 0.15, "RPBE": 0.13}, "agreement": "The slab's 2 methods with dispersion span 0.00 eV, or 0% of r²SCAN+rVV10's value.", "zero_point_term_to_add_eV": {"r²SCAN+rVV10": -0.01}}, {"quantity": "saddle's energy from the gas", "definition": "The energy of the saddle less that of the reactants apart. It's negative where the saddle lies below the gas's level.", "eV": {"r²SCAN+rVV10": -2.89, "rev-vdW-DF2": -2.53, "RPBE": -1.47}, "agreement": "The slab's 2 methods with dispersion agree on the sign, and span 0.36 eV, or 12% of r²SCAN+rVV10's value. RPBE, without dispersion, has the same sign as r²SCAN+rVV10.", "zero_point_term_to_add_eV": {"r²SCAN+rVV10": 0.03}}, {"quantity": "reverse barrier", "definition": "The energy of the saddle less that of the path's end.", "eV": {"r²SCAN+rVV10": 0.03, "rev-vdW-DF2": 0.02, "RPBE": 0.04}, "agreement": "The slab's 2 methods with dispersion span 0.01 eV.", "zero_point_term_to_add_eV": {"r²SCAN+rVV10": -0.01}}, {"quantity": "adsorption energy", "definition": "The energy of the path's start less that of the reactants apart. It's negative where the gas binds, before it reacts. Only places near the reacting sites were searched.", "eV": {"r²SCAN+rVV10": -3.04, "rev-vdW-DF2": -2.68, "RPBE": -1.6}, "agreement": "The slab's 2 methods with dispersion agree on the sign, and span 0.36 eV, or 12% of r²SCAN+rVV10's value. RPBE, without dispersion, has the same sign as r²SCAN+rVV10.", "zero_point_term_to_add_eV": {"r²SCAN+rVV10": 0.05}}, {"quantity": "reaction energy", "definition": "The energy of the path's end less that of the reactants apart. It's negative where the step releases energy. The product is the minimum in which this path ends, and may not be the lowest.", "eV": {"r²SCAN+rVV10": -2.91, "rev-vdW-DF2": -2.54, "RPBE": -1.51}, "agreement": "The slab's 2 methods with dispersion agree on the sign, and span 0.37 eV, or 13% of r²SCAN+rVV10's value. RPBE, without dispersion, has the same sign as r²SCAN+rVV10.", "zero_point_term_to_add_eV": {"r²SCAN+rVV10": 0.04}}, {"quantity": "reaction energy to the lowest product found", "definition": "The same equation's energy, to the lowest product of a separate search over sites and conformers, which a learned potential proposed and DFT relaxed. No path to that product was calculated. This case's series take this value. Its route or site, before it relaxed: over one Ta atom. In it Ta74 is bonded to N85, N86, N58, B97, N89 and N90; B97 is bonded to N90, Cl99, Cl100 and Ta74; Cl98 is bonded to Ta70.", "eV": {"r²SCAN+rVV10": -3.7, "rev-vdW-DF2": -3.18, "RPBE": -1.83}, "agreement": "The slab's 2 methods with dispersion agree on the sign, and span 0.52 eV, or 14% of r²SCAN+rVV10's value. RPBE, without dispersion, has the same sign as r²SCAN+rVV10."}], "rate_constants": {"about": "log₁₀ of rates in s⁻¹ over one saddle at one site, by harmonic transition-state theory. Each takes its method's energies, and r²SCAN+rVV10's quantum vibrations of the atoms that the zero-point terms cover, with those under 50 cm⁻¹ raised to that. The spread is that of the methods with dispersion. It isn't the whole error, since tunnelling, other paths, anharmonic motion and the other atoms' entropy are left out. None is given where a barrier is too low for the theory, or from a molecule that the method binds by under 3kT. They haven't been checked against measurements, and aren't rates of growth or etching.", "tables": [{"of": "From the path's start over the saddle. The molecule can desorb instead, so this doesn't rank gases by how readily they react.", "rates": [{"celsius": 100, "log10_per_second": {"r²SCAN+rVV10": 11.0, "rev-vdW-DF2": 11.0, "RPBE": 11.2}, "spread_in_decades": 0.0}, {"celsius": 200, "log10_per_second": {"r²SCAN+rVV10": 11.4, "rev-vdW-DF2": 11.4, "RPBE": 11.6}, "spread_in_decades": 0.0}, {"celsius": 300, "log10_per_second": {"r²SCAN+rVV10": 11.7, "rev-vdW-DF2": 11.7, "RPBE": 11.9}, "spread_in_decades": 0.0}, {"celsius": 400, "log10_per_second": {"r²SCAN+rVV10": 11.9, "rev-vdW-DF2": 11.9, "RPBE": 12.1}, "spread_in_decades": 0.0}]}]}, "notes": ["In rev-vdW-DF2 the atoms' moments differ much from r²SCAN+rVV10's in the surface before the step, the path's start, the saddle and the path's end.", "In RPBE the atoms' moments differ much from r²SCAN+rVV10's in the surface before the step, the path's start, the saddle and the path's end."], "states": {"about": "All of these are r²SCAN+rVV10's, unless a key names another method. An atom's number is its place in the cell, and a bonded neighbour is any atom within about 1.3 times the sum of the covalent radii, which at a saddle can be a mere contact. Energies count from the surface before the step, with any arriving gas far away. An imaginary wavenumber is from DFT's curvature along a direction that the optimiser's model gave, so its size is a lower limit. Atoms' moments are Hirshfeld's. Where a molecule has no bound empty level, its LUMO is a state of its box. A d band's centre is taken from 10 eV below the Fermi level to 5 eV above. The dipole is the whole cell's, and is positive where its positive end is on top.", "in_order": [{"state": "the surface before the step", "is": "a minimum", "bonded_neighbours_Å": {"Ta75": "N59 2.12, N90 2.15, N91 2.19, N86 2.20, N87 2.38", "N90": "Ta74 2.15, Ta75 2.15, Ta78 2.15, Ta79 2.15, Ta47 2.69"}, "bader_charges_e": {"Ta75": 1.82, "N90": -1.67}, "moments_muB": {"cell": 0.12, "Ta75": -0.02, "N90": 0.0}, "work_function_eV": 3.34, "d_band_centres_from_the_fermi_level_eV": {"Ta75": -0.02}, "dipole_e_Å": 0.33}, {"state": "the arriving gas", "is": "a molecule of BCl₃", "lengths_Å": {"B97–Cl99": 1.74}, "bonded_neighbours_Å": {"B97": "Cl98 1.74, Cl99 1.74, Cl100 1.74", "Cl99": "B97 1.74"}, "bader_charges_e": {"B97": 2.12, "Cl99": -0.71}, "homo_lumo_gap_eV": {"r²SCAN+rVV10": 5.6}}, {"state": "the path's start", "is": "a minimum", "energy_eV": -3.04, "lengths_Å": {"B97–Cl99": 1.97, "B97–N90": 1.47, "Cl99–Ta75": 2.62}, "bonded_neighbours_Å": {"Ta75": "N86 2.18, N59 2.20, N91 2.23, N90 2.30, N87 2.33, Cl99 2.62", "N90": "B97 1.47, Ta79 2.24, Ta78 2.25, Ta75 2.30, Ta74 2.32", "B97": "N90 1.47, Cl98 1.81, Cl99 1.97, Cl100 1.98", "Cl99": "B97 1.97, Ta75 2.62"}, "bader_charges_e": {"Ta75": 1.84, "N90": -1.93, "B97": 2.11, "Cl99": -0.68, "sum over the atoms from the gas": 0.02}, "moments_muB": {"cell": -1.11, "Ta75": -0.01, "N90": 0.0, "B97": 0.0, "Cl99": 0.0}, "work_function_eV": 3.77, "dipole_e_Å": 0.04, "other_bonds_since_the_reactants": "Ta74–Cl100 formed"}, {"state": "the saddle", "is": "a saddle", "energy_eV": -2.89, "lengths_Å": {"B97–Cl99": 2.55, "B97–N90": 1.42, "Cl99–Ta75": 2.47}, "imaginary_wavenumber_per_cm": 136, "bonded_neighbours_Å": {"Ta75": "N86 2.18, N91 2.23, N59 2.25, N87 2.32, N90 2.36, Cl99 2.47", "N90": "B97 1.42, Ta79 2.23, Ta78 2.25, Ta74 2.34, Ta75 2.36", "B97": "N90 1.42, Cl98 1.76, Cl100 1.87", "Cl99": "Ta75 2.47"}, "bader_charges_e": {"Ta75": 1.91, "N90": -1.99, "B97": 2.14, "Cl99": -0.66, "sum over the atoms from the gas": 0.04}, "moments_muB": {"cell": -1.07, "Ta75": -0.02, "N90": 0.0, "B97": 0.0, "Cl99": 0.0}, "work_function_eV": 3.76, "dipole_e_Å": 0.05, "other_bonds_since_the_reactants": "Ta74–Cl100 formed"}, {"state": "the path's end", "is": "a minimum", "energy_eV": -2.91, "lengths_Å": {"B97–Cl99": 2.99, "B97–N90": 1.4, "Cl99–Ta75": 2.42}, "bonded_neighbours_Å": {"Ta75": "N86 2.17, N91 2.24, N59 2.28, N87 2.29, N90 2.41, Cl99 2.42", "N90": "B97 1.40, Ta79 2.22, Ta78 2.26, Ta74 2.35, Ta75 2.41", "B97": "N90 1.40, Cl98 1.75, Cl100 1.85", "Cl99": "Ta75 2.42"}, "bader_charges_e": {"Ta75": 1.95, "N90": -2.0, "B97": 2.13, "Cl99": -0.68, "sum over the atoms from the gas": 0.0}, "moments_muB": {"cell": 1.07, "Ta75": 0.02, "N90": 0.0, "B97": 0.0, "Cl99": 0.0}, "work_function_eV": 3.8, "dipole_e_Å": 0.01, "other_bonds_since_the_reactants": "Ta74–Cl100 formed"}]}, "structures": {"about": "Positions in Å of the reacting groups and the atoms that hold them, with the vacuum along +z. The slab is periodic in its plane, so two bonded atoms may be printed a cell apart. The minima and saddles are r²SCAN+rVV10's.", "the path's start": "N59 10.68 10.84 8.13; Ta74 10.92 7.86 10.30; Ta75 10.95 10.75 10.31; Ta78 13.92 7.87 10.23; Ta79 13.90 10.74 10.26; N86 9.28 9.36 10.55; N87 9.32 12.42 10.32; N90 12.48 9.29 11.22; N91 12.43 12.41 10.36; B97 12.14 9.29 12.65; Cl98 13.47 9.23 13.87; Cl99 11.00 10.86 12.93; Cl100 10.92 7.76 12.89", "the saddle": "N59 10.69 10.84 8.15; Ta74 10.92 7.87 10.28; Ta75 10.93 10.76 10.39; Ta78 13.95 7.85 10.22; Ta79 13.88 10.73 10.27; N86 9.28 9.35 10.55; N87 9.31 12.42 10.29; N90 12.53 9.26 11.26; N91 12.43 12.41 10.34; B97 12.30 9.04 12.64; Cl98 13.43 9.31 13.96; Cl99 10.81 11.11 12.83; Cl100 10.96 7.78 12.94", "the path's end": "N59 10.69 10.84 8.16; Ta74 10.92 7.88 10.28; Ta75 10.91 10.79 10.43; Ta78 13.97 7.83 10.22; Ta79 13.87 10.72 10.28; N86 9.28 9.36 10.57; N87 9.30 12.42 10.28; N90 12.55 9.25 11.28; N91 12.44 12.42 10.33; B97 12.47 8.82 12.62; Cl98 13.55 9.14 13.96; Cl99 10.75 11.25 12.80; Cl100 11.03 7.70 12.94"}, "notes_on_the_results": {"doubts": ["The program warned of the electronic state or energy of the lowest product (changed order).", "The program warned of the electronic state or energy of the path's start (changed order, unconfirmed state).", "The program warned of the electronic state or energy of the saddle (changed order).", "The program warned of the electronic state or energy of the path's end (changed order, unconfirmed state)."]}, "run_times": ["search for the step's paths with the learned potential PET-MAD and D3(BJ) (100 atoms): 2,568 s on 16 vCPUs (AMD EPYC).", "first guesses at the step's saddles with the learned potential PET-MAD and D3(BJ) (100 atoms): 236 s on 16 vCPUs (AMD EPYC).", "searches for saddles and their ends with a learned potential, and not DFT, 3 runs (100 atoms): 20 to 111 s each on one shared H100.", "turning groups about their bonds, with no energies: 3 s on 4 vCPUs (AMD EPYC).", "relaxations with a learned potential, and not DFT, 2 runs (100 atoms): 50 to 91 s each on one shared H100.", "checks of the proposed structures with the learned potential PET-MAD and D3(BJ), 2 runs (100 atoms): 22 to 249 s each on 8 vCPUs (AMD EPYC).", "r²SCAN+rVV10 relaxation in our DFT code, with the learned potential PET-MAD choosing the steps (96 atoms): 618 s on 16 vCPUs (AMD EPYC).", "a run of our DFT code that needed more memory (96 atoms): 10,564 s on 16 vCPUs (AMD EPYC).", "r²SCAN+rVV10 single point in our DFT code, with a search for lower electronic states, 12 runs (96 to 100 atoms): 2,063 to 7,488 s each on 32 vCPUs (AMD EPYC, Intel Xeon).", "r²SCAN+rVV10 relaxation of a molecule in our DFT code, with the learned potential PET-MAD choosing the steps (4 atoms): 14 s on 8 vCPUs (AMD EPYC).", "r²SCAN+rVV10 single point of a molecule in our DFT code, with a search for lower electronic states (4 atoms): 14 s on 8 vCPUs (AMD EPYC).", "r²SCAN+rVV10 search for saddles and their ends in our DFT code, with the learned potential PET-MAD choosing the steps (100 atoms): 52,797 s on 32 vCPUs (AMD EPYC).", "r²SCAN+rVV10 relaxation in our DFT code, with the learned potential PET-MAD choosing the steps, 8 runs (100 atoms): 3,523 to 7,983 s each on 32 vCPUs (AMD EPYC, Intel Xeon).", "search for the lowest product with the learned potential PET-MAD and D3(BJ) (100 atoms): 306 s on 16 vCPUs (AMD EPYC).", "rev-vdW-DF2 single point in our DFT code, with a search for lower electronic states, 2 runs (96 to 100 atoms): 356 to 593 s each on 32 vCPUs (AMD EPYC, Intel Xeon 6975P-C).", "RPBE single point in our DFT code, with a search for lower electronic states, 2 runs (96 to 100 atoms): 631 to 1,987 s each on 32 vCPUs (AMD EPYC, AMD EPYC 9755).", "rev-vdW-DF2 single point of a molecule in our DFT code, with a search for lower electronic states (4 atoms): 19 s on 8 vCPUs (AMD EPYC).", "RPBE single point of a molecule in our DFT code, with a search for lower electronic states (4 atoms): 11 s on 8 vCPUs (AMD EPYC).", "rev-vdW-DF2 single points on 3 structures in our DFT code, with a search for lower electronic states (100 atoms): 1,379 s on 32 vCPUs (AMD EPYC).", "RPBE single points on 3 structures in our DFT code, with a search for lower electronic states (100 atoms): 7,992 s on 32 vCPUs (Intel Xeon Platinum 8375C).", "r²SCAN+rVV10 force constants by finite differences in our DFT code, 3 runs (100 atoms): 7,017 to 13,715 s each on 32 vCPUs (AMD EPYC, Intel Xeon).", "r²SCAN+rVV10 force constants by finite differences in our DFT code (4 atoms): 71 s on 8 vCPUs (AMD EPYC).", "r²SCAN+rVV10 force constants by finite differences in our DFT code (96 atoms): 3,266 s on 16 vCPUs (AMD EPYC)."]}